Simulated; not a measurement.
{"material": "amorphous Hf₀.₈Ti₀.₂O₁.₂₂N₀.₅₂ on 4H-SiC", "family": "amorphous insulators on GaN and silicon carbide", "design": {"channel": "4H-SiC", "host": "Hf", "guest": "Ti", "share": 0.2, "nitrogen": 0.3}, "what": "one cell of amorphous Hf₀.₈Ti₀.₂O₁.₂₂N₀.₅₂", "formula": "Hf30Ti8N20O46", "method": "Quenched from the melt with the learned potential PET-MAD, which also gave the vibrations, and relaxed with its cell in r²SCAN (our DFT code). The gap with vibrations is from one snapshot, so its difference from the gap at rest is noisy. A gap is at Γ. It passes over one filled level for every 20 anions, and up to as many empty ones that are spread over fewer than ten atoms. The optical permittivity is from r²SCAN in VASP.", "check_against_measurements": {"summary": "Barriers for holes were compared with 18 photoemission values from three groups, mostly of simple oxides on GaN. A change of insulator within one group's values was 0.63 eV off, against 1.03 eV for predicting no change, but among the metal oxides alone it was hardly better than predicting no change. Barriers for electrons failed the same check (1.6 eV off, no better than no change), and oxynitrides, the interface's own dipole and the other properties are unchecked.", "properties": {"barrier for holes": {"bar": "missed, with an error in a change of 0.63 eV, where 0.5 was allowed and predicting no change gives 1.03", "least_change_taken_as_resolved": "0.65 eV"}}, "failed": {"barrier for electrons": "an error in a change of 1.63 eV, against a bar of 0.50 and 1.60 for predicting no change"}}, "known_limit": "Against 12 measured cases on GaN and SiC, ten of this method's conduction edges were within about 0.8 eV, as often high as low. MgO's was about 3 eV too low, and that of an oxide of Al and Ti 1.5 eV too high. So a change in the barrier for electrons between insulators was no better than predicting none.", "caveats": ["By our own rule, a cell is partly crystallised if its cations' strongest Bragg peak is over half a perfect crystal's. Glassy ones have 0.15 to 0.4 of it, and some lie between.", "The hybrid's gaps of these glasses can miss those of real films by about 2 eV either way. Silica's is 9.9 eV against a measured 8.9 (Afanas'ev and Stesmans, 2000), and MgO's barriers on GaN are 2.3 eV for holes and 0.1 for electrons, against a measured 1.2 and 2.8 (Supardan and colleagues, 2019)."], "quench_ps": 13.8, "partly_crystallised": false, "density_g_cm3": 8.086, "optical_permittivity_zz": 5.055, "gap_ev": {"r2scan": 3.0, "hse06": 3.974, "dielectric_dependent_pbe0": 4.267, "dielectric_dependent_pbe0_with_vibrations": 4.088}, "cations": {"Hf": {"anions_around": 6.167, "median_bond_angstrom": 2.13}, "Ti": {"anions_around": 5.25, "median_bond_angstrom": 1.951}}, "largest_force_left_ev_angstrom": 0.044, "structure_from_learned_potential": {"lattice_angstrom": [[11.146, 0.0, 0.0], [0.0, 11.146, 0.0], [0.0, 0.0, 11.146]], "sites_fractional": [["O", 0.875, 0.6966, 0.0628], ["O", 0.1788, 0.3551, 0.1998], ["O", 0.3629, 0.4928, 0.6817], ["O", 0.6985, 0.5151, 0.7999], ["N", 0.2729, 0.6604, 0.2429], ["O", 0.4251, 0.5236, 0.906], ["Ti", 0.2903, 0.2663, 0.095], ["Ti", 0.3649, 0.7475, 0.0796], ["Hf", 0.2589, 0.8321, 0.5977], ["O", 0.258, 0.6824, 0.7016], ["Hf", 0.4898, 0.9, 0.8818], ["O", 0.0102, 0.9342, 0.2001], ["N", 0.2643, 0.1253, 0.2656], ["Hf", 0.4992, 0.1569, 0.618], ["Ti", 0.258, 0.1459, 0.8693], ["O", 0.6134, 0.8064, 0.3988], ["Hf", 0.4237, 0.6531, 0.7728], ["O", 0.4734, 0.6207, 0.1346], ["N", 0.0443, 0.7157, 0.3066], ["O", 0.9235, 0.0527, 0.9923], ["Hf", 0.7103, 0.646, 0.4122], ["Hf", 0.5287, 0.4737, 0.0432], ["Hf", 0.5014, 0.2122, 0.2585], ["O", 0.4354, 0.1781, 0.085], ["N", 0.8187, 0.2923, 0.4595], ["N", 0.5598, 0.3361, 0.655], ["Hf", 0.0837, 0.9716, 0.0351], ["O", 0.8881, 0.0114, 0.7447], ["O", 0.0865, 0.8936, 0.6452], ["N", 0.1929, 0.1307, 0.0362], ["Hf", 0.9299, 0.4075, 0.5648], ["O", 0.6344, 0.3068, 0.3239], ["O", 0.7565, 0.071, 0.3797], ["N", 0.7746, 0.529, 0.5504], ["Ti", 0.7579, 0.0696, 0.0064], ["N", 0.4768, 0.8702, 0.07], ["Hf", 0.8935, 0.779, 0.2238], ["N", 0.754, 0.1743, 0.8759], ["O", 0.0087, 0.5015, 0.1464], ["Hf", 0.2111, 0.54, 0.5827], ["N", 0.272, 0.473, 0.4126], ["N", 0.4181, 0.2148, 0.4381], ["O", 0.5353, 0.0417, 0.7615], ["Ti", 0.1869, 0.8023, 0.2721], ["Hf", 0.3604, 0.0118, 0.1163], ["Hf", 0.2608, 0.2884, 0.3746], ["Hf", 0.0091, 0.3194, 0.1154], ["N", 0.233, 0.8741, 0.1214], ["O", 0.5601, 0.3407, 0.9148], ["O", 0.6884, 0.1225, 0.161], ["Hf", 0.1181, 0.5432, 0.2919], ["O", 0.9722, 0.0159, 0.4771], ["Hf", 0.7333, 0.6543, 0.7044], ["Hf", 0.7976, 0.229, 0.2755], ["N", 0.1763, 0.9202, 0.4056], ["N", 0.9715, 0.1896, 0.2387], ["O", 0.148, 0.6992, 0.5148], ["O", 0.5242, 0.013, 0.5084], ["O", 0.581, 0.7293, 0.8632], ["O", 0.3575, 0.2092, 0.7357], ["O", 0.4209, 0.8393, 0.708], ["O", 0.6948, 0.871, 0.6694], ["Hf", 0.4183, 0.3686, 0.7957], ["Hf", 0.6938, 0.3364, 0.786], ["O", 0.3841, 0.8289, 0.4703], ["N", 0.4819, 0.0197, 0.2706], ["O", 0.7351, 0.8641, 0.159], ["Ti", 0.7056, 0.0238, 0.7533], ["O", 0.086, 0.4457, 0.6526], ["Hf", 0.3557, 0.0185, 0.4117], ["Ti", 0.8307, 0.1373, 0.527], ["O", 0.3537, 0.7498, 0.9155], ["Ti", 0.8337, 0.5371, 0.1286], ["O", 0.8406, 0.81, 0.3966], ["O", 0.8261, 0.3612, 0.1424], ["O", 0.0082, 0.2921, 0.944], ["O", 0.0663, 0.8575, 0.9037], ["Hf", 0.0022, 0.8128, 0.4823], ["O", 0.9097, 0.7388, 0.6277], ["N", 0.4252, 0.3816, 0.1898], ["Hf", 0.6434, 0.394, 0.4899], ["N", 0.8046, 0.6071, 0.267], ["Hf", 0.4118, 0.5389, 0.2966], ["O", 0.2961, 0.3103, 0.9317], ["O", 0.8667, 0.3505, 0.7419], ["O", 0.1401, 0.1905, 0.4611], ["O", 0.3461, 0.0143, 0.9116], ["O", 0.5654, 0.6672, 0.6311], ["Hf", 0.9355, 0.1943, 0.817], ["Hf", 0.1051, 0.0754, 0.6012], ["Hf", 0.6504, 0.9531, 0.2931], ["Hf", 0.5456, 0.843, 0.5668], ["O", 0.8211, 0.742, 0.8457], ["Hf", 0.0836, 0.0689, 0.3184], ["O", 0.9698, 0.2009, 0.6246], ["O", 0.2857, 0.0255, 0.5947], ["N", 0.5665, 0.5348, 0.3978], ["O", 0.6853, 0.5634, 0.0428], ["O", 0.1178, 0.1137, 0.7864], ["Hf", 0.7113, 0.7602, 0.9908], ["O", 0.0215, 0.4722, 0.4228], ["Hf", 0.9502, 0.8478, 0.7724], ["N", 0.6811, 0.943, 0.9268], ["N", 0.6998, 0.1415, 0.6277]]}, "structure_after_r2scan": {"lattice_angstrom": [[11.259, -0.24, -0.025], [-0.24, 11.124, 0.219], [-0.025, 0.219, 11.084]], "sites_fractional": [["O", 0.8758, 0.6981, 0.0628], ["O", 0.177, 0.36, 0.1936], ["O", 0.3626, 0.4914, 0.6808], ["O", 0.7157, 0.5185, 0.8089], ["N", 0.2772, 0.6651, 0.2476], ["O", 0.4239, 0.5182, 0.907], ["Ti", 0.2826, 0.2581, 0.1022], ["Ti", 0.3607, 0.7485, 0.0852], ["Hf", 0.2566, 0.8326, 0.6062], ["O", 0.2565, 0.6761, 0.7066], ["Hf", 0.4892, 0.8985, 0.8837], ["O", 0.0034, 0.9411, 0.1991], ["N", 0.2648, 0.1362, 0.2608], ["Hf", 0.4941, 0.1546, 0.6221], ["Ti", 0.2592, 0.1454, 0.8701], ["O", 0.6146, 0.8074, 0.3962], ["Hf", 0.4208, 0.6517, 0.7757], ["O", 0.467, 0.6181, 0.132], ["N", 0.0494, 0.7188, 0.3031], ["O", 0.9276, 0.0471, 0.9784], ["Hf", 0.7122, 0.6457, 0.4119], ["Hf", 0.5221, 0.4718, 0.0488], ["Hf", 0.4966, 0.2179, 0.2642], ["O", 0.4331, 0.1879, 0.0898], ["N", 0.8207, 0.2916, 0.4527], ["N", 0.5669, 0.3334, 0.662], ["Hf", 0.083, 0.9652, 0.0338], ["O", 0.8854, 0.012, 0.7366], ["O", 0.0865, 0.8943, 0.6454], ["N", 0.1925, 0.1204, 0.0335], ["Hf", 0.9304, 0.4029, 0.565], ["O", 0.6399, 0.3084, 0.3114], ["O", 0.7526, 0.065, 0.3762], ["N", 0.7727, 0.5245, 0.5494], ["Ti", 0.764, 0.0627, 0.0011], ["N", 0.4752, 0.8736, 0.0768], ["Hf", 0.895, 0.7783, 0.2228], ["N", 0.7573, 0.1709, 0.8707], ["O", 0.0082, 0.5089, 0.1468], ["Hf", 0.2083, 0.5381, 0.5841], ["N", 0.2713, 0.4752, 0.4144], ["N", 0.4194, 0.2183, 0.44], ["O", 0.5376, 0.0437, 0.7655], ["Ti", 0.1945, 0.8036, 0.28], ["Hf", 0.3637, 0.0136, 0.1127], ["Hf", 0.2659, 0.2962, 0.3708], ["Hf", 0.0077, 0.3295, 0.1103], ["N", 0.2317, 0.8755, 0.1241], ["O", 0.5637, 0.3459, 0.9204], ["O", 0.6984, 0.1101, 0.1534], ["Hf", 0.119, 0.5462, 0.2895], ["O", 0.9744, 0.0165, 0.4742], ["Hf", 0.7343, 0.657, 0.7036], ["Hf", 0.7966, 0.2262, 0.2688], ["N", 0.1749, 0.9248, 0.4057], ["N", 0.9705, 0.195, 0.2355], ["O", 0.1442, 0.7005, 0.5216], ["O", 0.5145, 0.0123, 0.5154], ["O", 0.5749, 0.7269, 0.8714], ["O", 0.3577, 0.2107, 0.7329], ["O", 0.4218, 0.8381, 0.7089], ["O", 0.6889, 0.8727, 0.6665], ["Hf", 0.4237, 0.3669, 0.7947], ["Hf", 0.6976, 0.3405, 0.7946], ["O", 0.3755, 0.8282, 0.4727], ["N", 0.4778, 0.0229, 0.2729], ["O", 0.7351, 0.8561, 0.1569], ["Ti", 0.7058, 0.0227, 0.7482], ["O", 0.0874, 0.4362, 0.6567], ["Hf", 0.3516, 0.0217, 0.4137], ["Ti", 0.8297, 0.1346, 0.5225], ["O", 0.3531, 0.7479, 0.9207], ["Ti", 0.8324, 0.5386, 0.1293], ["O", 0.8463, 0.8004, 0.3964], ["O", 0.827, 0.3614, 0.1337], ["O", 0.0117, 0.2927, 0.9415], ["O", 0.0662, 0.855, 0.902], ["Hf", 0.0055, 0.8125, 0.4823], ["O", 0.9063, 0.7399, 0.6316], ["N", 0.4157, 0.3827, 0.2024], ["Hf", 0.6481, 0.387, 0.4879], ["N", 0.8056, 0.6016, 0.2698], ["Hf", 0.4136, 0.5424, 0.3019], ["O", 0.2999, 0.3028, 0.9308], ["O", 0.8672, 0.349, 0.7393], ["O", 0.1451, 0.192, 0.4575], ["O", 0.3548, 0.0194, 0.9131], ["O", 0.5639, 0.6656, 0.6373], ["Hf", 0.9398, 0.1944, 0.8144], ["Hf", 0.1055, 0.0791, 0.6014], ["Hf", 0.6453, 0.955, 0.2775], ["Hf", 0.5427, 0.8407, 0.5608], ["O", 0.8161, 0.7473, 0.846], ["Hf", 0.0794, 0.0731, 0.3148], ["O", 0.9712, 0.2035, 0.6192], ["O", 0.2854, 0.0276, 0.5978], ["N", 0.5686, 0.5291, 0.3997], ["O", 0.6797, 0.5634, 0.0516], ["O", 0.1178, 0.1167, 0.7842], ["Hf", 0.7096, 0.7568, 0.991], ["O", 0.0276, 0.4828, 0.4298], ["Hf", 0.9491, 0.851, 0.7724], ["N", 0.6803, 0.9386, 0.9239], ["N", 0.6974, 0.1376, 0.6166]]}, "run_times": ["r²SCAN and HSE06 on the channel's crystal in our DFT code (8 atoms): 8 s on 16 vCPUs (Intel Xeon).", "melt, quench and vibrations of the glass with PET-MAD, 6 runs (104 atoms): 1,511 to 1,883 s each on 4 vCPUs (AMD EPYC).", "r²SCAN relaxation of the glass in our DFT code, 6 runs (104 atoms): 272 to 624 s each on 16 vCPUs (AMD EPYC, Intel Xeon).", "levels of the glass in our DFT code, once with HSE06 and twice with dielectric-dependent PBE0, 6 runs (104 atoms): 432 to 703 s each on 16 vCPUs (AMD EPYC, Intel Xeon).", "melt and quench of the insulator on the channel with PET-MAD, 10 runs (277 atoms): 632 to 1,526 s each on 16 vCPUs (AMD EPYC, Intel Xeon).", "r²SCAN relaxation of the stack in our DFT code, 10 runs (373 atoms): 254 to 580 s each on 16 vCPUs (AMD EPYC, Intel Xeon)."]}